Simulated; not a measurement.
{"formula": "RuRh7Pt4", "space_group": "P-3m1", "property": "relaxed structure and formation energy", "method": {"name": "r²SCAN", "program": "dft", "known_error": "On alloys and other crystals with few anions or none in our tests, it missed measured formation enthalpies by 0.05 eV per atom and volumes by 1.5% on average. Its competing phases and elements may have used any of our builds. Put on one zero, their energies agreed within 0.13 meV per atom in nine of ten, but about one magnetic run in fifty ended in another state."}, "notes": ["A learned potential took the relaxation's first steps, and DFT finished it. No distortion of lower symmetry was looked for, except any that an order of spins or orbitals brings, so the crystal may be unstable against one.", "The values with spin–orbit coupling rest on a further run, with no atom moved and the spins started along c. All the others leave it out.", "The hull is built from a list of measured and predicted phases of these elements, in the same method. Most of those were relaxed by a learned potential and then loosely by DFT, which in a few left the potential's cell as it was.", "In our tests the cohesive energies of 22 transition metals missed by 0.4 eV per atom on average, and a compound carries its elements' errors in proportion.", "The states at the Fermi level are averaged over about 0.1 eV.", "A label such as Rh1 counts that element's sites, in the structure's order.", "The formation energy is relative to hcp Ru, fcc Rh and fcc Pt.", "Our list of phases has no other structure of this formula, so none was compared."], "caution": "Some of these results are doubtful; see the notes after them.", "values": {"formation_energy_eV_per_atom": -0.009, "energy_above_hull_meV_per_atom": 23, "cohesive_energy_eV_per_atom": 5.6, "band_gap_eV": 0.0, "states_at_fermi_level_per_eV_per_atom": 1.37, "unenhanced_sommerfeld_coefficient_mJ_per_K2_per_mol_of_atoms": 3.24, "density_g_per_cm3": 15.55, "volume_Å3_per_atom": 14.25, "magnetic_order": "ferrimagnetic", "kind_of_order_is_decided_in_this_method": false, "formation_energy_with_spin_orbit_eV_per_atom": -0.009, "band_gap_with_spin_orbit_eV": 0.0, "states_at_fermi_level_with_spin_orbit_per_eV_per_atom": 1.34, "dimensions_of_bonding": 3, "is_polar": false, "nearest_neighbours_Å": {"Rh–Rh": 2.64, "Ru–Rh": 2.64, "Pt–Pt": 2.72}, "neighbours": {"Ru": "6 Rh at 2.64 Å and 6 Ru at 2.72 Å [cuboctahedron]", "Rh1": "6 Rh at 2.72 Å and 6 Pt at 2.74 Å [cuboctahedron]", "Rh2 and Rh4": "9 Rh at 2.64 to 2.72 Å and 3 Pt at 2.76 to 2.77 Å [cuboctahedron]", "Rh3": "3 Ru at 2.64 Å, 6 Rh at 2.72 Å and 3 Pt at 2.79 Å [cuboctahedron]", "Pt1 and Pt2": "6 Pt at 2.72 Å and 6 Rh at 2.74 to 2.79 Å [cuboctahedron]"}, "lowest_mixture_of_other_formulas": [{"formula": "Rh3Pt", "space_group": "I4/mmm", "share_of_atoms": 0.444, "formation_energy_eV_per_atom": -0.023, "structure_is_from": "the Materials Project"}, {"formula": "Ru3Rh5Pt4", "space_group": "Pmm2", "share_of_atoms": 0.333, "formation_energy_eV_per_atom": -0.043, "structure_is_from": "our own calculations"}, {"formula": "RhPt", "space_group": "I4_1/amd", "share_of_atoms": 0.222, "formation_energy_eV_per_atom": -0.029, "structure_is_from": "Alexandria"}], "energy_above_that_mixture_meV_per_atom": 23}, "structure": {"cell": {"a": 2.719, "c": 26.717}, "sites": [["Ru", "1a", 0, 0, 0], ["Rh", "1b", 0, 0, 0.5], ["Rh", "2c", 0, 0, 0.2512], ["Rh", "2d", "1/3", "2/3", 0.0795], ["Rh", "2d", "1/3", "2/3", 0.3309], ["Pt", "2d", "1/3", "2/3", 0.5843], ["Pt", "2d", "1/3", "2/3", 0.8343]], "relaxed_in": "r²SCAN", "before_relaxation": {"source": "a calculated one from the Alexandria database", "space_group": "P-3m1", "cell": {"a": 2.746, "c": 26.94}, "sites": [["Ru", "1a", 0, 0, 0], ["Rh", "1b", 0, 0, 0.5], ["Rh", "2c", 0, 0, 0.2511], ["Rh", "2d", "1/3", "2/3", 0.0799], ["Rh", "2d", "1/3", "2/3", 0.3313], ["Pt", "2d", "1/3", "2/3", 0.5841], ["Pt", "2d", "1/3", "2/3", 0.8341]]}}, "notes_on_the_results": {"notes": ["The magnetic order is undecided, since the lowest states are too close to rank with confidence. DFT often gives a metal weak moments that the real one lacks, so this one's may not be real."]}, "run_times": {"relaxation_and_ground_state": ["The learned potential PET-MAD, first guess at the structure, which DFT may not use (12 atoms): 11 s on 4 vCPUs (AMD EPYC).", "r²SCAN single point (12 atoms, 81 k-points, spin-polarised): 7.3 min on 4 vCPUs (Intel Xeon).", "r²SCAN relaxation (12 atoms, 392 k-points, spin-polarised, 4 steps): 27 s on 16 vCPUs (Intel Xeon).", "r²SCAN single point, 8 runs (12 atoms): from 23 s (225 k-points, light settings) to 68 s (338 k-points, spin-polarised, light settings) on 4 vCPUs (Intel Xeon), summing to 6.7 min.", "r²SCAN single point, 11 runs (spin-polarised): from 13 s (12 atoms, 648 k-points) to 3.1 min (24 atoms, 196 k-points, light settings) on 16 vCPUs, summing to 12 min.", "r²SCAN single point with band energies (12 atoms, 648 k-points, bands at 122 k-points, spin-polarised): 19 s on 16 vCPUs (AMD EPYC).", "r²SCAN single point with density of states (12 atoms, 144 k-points, 1,152-point k-mesh for the density of states, spin-polarised): 14 s on 16 vCPUs (AMD EPYC).", "r²SCAN+SOC single point with density of states (12 atoms, 144 k-points, 1,152-point k-mesh for the density of states): 32 s on 16 vCPUs (AMD EPYC).", "Together these used 4.5 vCPU-hours."]}}